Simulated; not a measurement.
{"formula": "K2MnGeTe4", "space_group": "I-42m", "property": "altermagnetism and spin splitting", "method": {"name": "r²SCAN+rVV10", "program": "dft", "known_error": "Its classing of a given order agreed with a second analysis for all 137 antiferromagnets in our tests, so it is as sure as the calculated order and structure."}, "notes": ["These values belong to the calculated collinear order, which may well not be the real one, and another order would have others.", "In the calculated order, spins are opposed in half of the Mn–Mn pairs at 6.98 Å and in all at 7.06 Å. The real crystal's pattern can be another.", "The values leave out spin–orbit coupling.", "The remaining notes are on the crystal's structure and ground state.", "Without a U, the gap in r²SCAN+rVV10 of a compound with moments on an open d shell can be several times too narrow.", "With spin–orbit coupling a gap in r²SCAN+rVV10 is usually too narrow, so it needn't be nearer the real one than the gap without.", "r²SCAN+rVV10 can choose the wrong magnetic order, or give one to a crystal that really has none."], "structure": {"cell": {"a": 8.522, "c": 7.056}, "sites": [["K", "4c", 0, 0.5, 0], ["Mn", "2a", 0, 0, 0], ["Ge", "2b", 0, 0, 0.5], ["Te", "8i", 0.1685, 0.1685, 0.2668]], "relaxed_in": "r²SCAN+rVV10", "starting_structure": "a calculated one from the Alexandria database"}, "values": {"is_altermagnet": false, "largest_spin_moment_within_a_sphere_μB": 4.41}, "ground_state": {"method": "r²SCAN+rVV10", "program": "dft", "energy_above_hull_meV_per_atom": 0, "magnetic_order": "antiferromagnetic"}, "notes_on_the_results": {"notes": ["It isn't an altermagnet, since a translation takes one spin's atoms to the other's, which makes the two spins' bands the same at every k-point. None of the orders that were searched is one."]}}